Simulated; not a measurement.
{"formula": "SrIrF5", "space_group": "C2/c", "property": "band gap", "method": {"name": "HSE06, without phonons or spin–orbit coupling, but for the values that name the coupling", "program": "dft", "known_error": "We have no test on such crystals, and in our tests on nine compounds of Pd, Pt or Ir without moments, none an oxide, fluoride or chloride, HSE06 missed the measured gap by 0.3 eV on average, either way."}, "notes": ["If this gap lies between the filled and the empty d levels of Ir, excitations within that shell can absorb light far below it.", "The change that spin–orbit coupling makes to the gap is from HSE06 made self-consistent with it.", "Coordinates of k are in the reciprocal axes of the conventional cell."], "values": {"band_gap_eV": 2.93, "gap_type": "direct", "valence_top_at": "zone-boundary point k = (1, 0, 0)", "conduction_bottom_at": "zone-boundary point k = (1, 0, 0)", "least_direct_gap_eV": 2.93, "band_gap_with_spin_orbit_eV": 2.81, "least_direct_gap_with_spin_orbit_eV": 2.81}, "structure": {"cell": {"a": 9.494, "b": 6.921, "c": 7.804, "beta": 114.22}, "sites": [["Sr", "4e", 0, 0.4585, 0.25], ["Ir", "4a", 0, 0, 0], ["F", "4e", 0, 0.0863, 0.25], ["F", "8f", 0.0105, 0.2886, 0.9721], ["F", "8f", 0.229, 0.0237, 0.6176]], "relaxed_in": "r²SCAN", "starting_structure": "a calculated one from the Alexandria database"}, "ground_state": {"method": "r²SCAN", "program": "dft", "energy_above_hull_meV_per_atom": 94, "band_gap_eV": 1.33, "band_gap_with_spin_orbit_eV": 1.2, "magnetic_order": "none"}, "run_times": {"this_property": ["HSE06 single point with band energies, 2 runs (14 atoms): 9 s (18 k-points, bands at 1 k-point) and 25 s (75 k-points, bands at 7 k-points) on 16 vCPUs (AMD EPYC).", "HSE06+SOC single point with band energies (14 atoms, 18 k-points, bands at 1 k-point): 55 s on 16 vCPUs (AMD EPYC).", "Together these used 24 vCPU-minutes."]}}